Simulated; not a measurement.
{"material": "amorphous Ta₄₂Hf₃₀Sr₁₅Zr₁₃ oxide", "family": "amorphous high-κ oxides", "design": {"base": "Ta", "second": "Sr", "second_percent": 15, "third": "Zr", "third_percent": 13, "fourth": "Hf", "fourth_percent": 30, "nitrogen": 0}, "nominal_atomic_percent": {"Hf": 9.8, "O": 67.32, "Sr": 4.9, "Ta": 13.73, "Zr": 4.25}, "method": "One cell of this glass, which learned potentials quenched from the melt and DFT then relaxed. One cell's values scatter about the glass's. Springs kept the hot anions from pairing. So fast a quench leaves more disorder than a real glass has, and the composition may really crystallise or unmix. VASP then calculated the cells in r²SCAN+rVV10 at one k-point, without spin. A learned potential proposes how the ions follow a strain or a field, and directions in which it slides are pinned. That can leave one cell's modulus a fifth too high. The moduli are Voigt's averages, an upper bound. Neighbours are counted within 1.32 times the cation's usual distance to its three nearest anions, and their means are over the cations. The mean bond length averages each kind of bond's median. The formation energy is from the elements' crystals and molecules, with no correction. The electrons' responses are plain r²SCAN's. The spectrum is of independent electrons on a finer mesh, with the empty bands raised by HSE06's shift. Tauc's line is fitted where α is 30,000 to 200,000 per cm, and no gap is given where it ends well below the cells' lowest transitions. The index is at 633 nm, from ε∞ in a finite field, with that spectrum's dispersion.", "check_against_measurements": {"summary": "Against measurements on dense films and bulk glasses of oxides and oxynitrides, this method's mean error, and its root-mean-square error in a change, were: density 1% low and 5% (45 cases); Young's modulus 18% low and 21% (29 cases); index 1% high and 3% (34 cases); dielectric constant κ 3% low and 37% (76 cases); Tauc gap 13% low and 23% (31 cases, and 1 with no value). Over amorphous materials of all sorts, they were 1% high and 2% for 50 bond lengths, and 1% high and 13% for 53 coordination numbers. No formation energy or thermal conductivity was compared.", "properties": {"density": {"bar": "met", "least_change_taken_as_resolved": "12%"}, "Young's modulus": {"bar": "missed, with an error in a change of 21% (23% among films), against a bar of 11% and 64% for predicting no change", "least_change_taken_as_resolved": "26%"}, "refractive index": {"bar": "missed, with an error in a change of 4.1% among films, against a bar of 3.5% and 19% for predicting no change", "least_change_taken_as_resolved": "7%"}, "dielectric constant κ": {"bar": "missed, with an error in a change of 37% (45% among films), against a bar of 15% and 90% for predicting no change", "least_change_taken_as_resolved": "57%"}, "Tauc gap": {"bar": "missed, with an error in a change of 23%, against a bar of 9% and 39% for predicting no change", "least_change_taken_as_resolved": "26%"}, "mean bond length": {"bar": "missed, with an error in a change of 2.7% among films, against a bar of 2% and 22% for predicting no change", "least_change_taken_as_resolved": "4%"}, "mean coordination number": {"bar": "missed, with an error in a change of 13% (15% among films), against a bar of 10% and 69% for predicting no change", "least_change_taken_as_resolved": "17%"}}}, "atoms_in_the_cell": {"Hf": 10, "O": 68, "Sr": 5, "Ta": 14, "Zr": 4}, "density_g_per_cm3": 7.617, "youngs_modulus_gpa": 116.952, "mean_coordination": 6.303, "mean_bond_length_angstrom": 2.143, "formation_energy_ev_per_atom": -3.397, "static_dielectric_constant": 19.383, "refractive_index": 2.065, "tauc_gap_ev": 5.069, "bulk_modulus_gpa": 92.225, "shear_modulus_gpa": 45.378, "electronic_dielectric_constant": 4.118, "hse06_gap_between_levels_at_gamma_ev": 5.117, "failures": [], "structure_from_the_learned_potential": {"cubic_cell_side_angstrom": 11.116, "positions_angstrom": {"Hf": [[2.856, 9.068, 2.85], [8.893, 1.368, 3.376], [3.639, 10.88, 7.968], [7.91, 2.329, 6.329], [10.786, 3.982, 5.994], [2.23, 5.396, 8.595], [4.718, 3.078, 7.229], [0.845, 10.997, 11.091], [5.417, 2.921, 2.031], [6.714, 8.45, 6.082]], "O": [[1.01, 6.799, 9.42], [8.493, 1.272, 1.258], [10.93, 6.053, 1.195], [7.096, 6.499, 5.422], [3.177, 5.634, 5.172], [8.697, 8.393, 5.108], [2.901, 7.314, 7.685], [10.463, 9.152, 8.693], [3.391, 9.215, 9.336], [9.931, 3.016, 2.571], [5.912, 1.186, 6.849], [2.074, 7.632, 1.682], [1.789, 10.184, 7.561], [0.449, 2.364, 7.317], [1.231, 3.392, 4.803], [11.108, 1.427, 9.976], [4.243, 5.957, 9.802], [8.323, 5.491, 2.437], [9.467, 5.326, 5.009], [10.205, 10.307, 0.632], [9.149, 6.897, 7.538], [7.277, 2.865, 2.903], [6.558, 3.846, 6.535], [2.339, 0.531, 9.741], [6.892, 3.516, 0.483], [4.943, 1.241, 3.36], [4.692, 4.392, 3.164], [5.876, 9.764, 4.787], [9.074, 3.883, 7.332], [1.02, 5.221, 7.004], [9.554, 2.415, 5.162], [3.962, 2.851, 5.324], [2.868, 2.807, 2.591], [8.199, 8.464, 0.569], [0.64, 6.607, 4.61], [3.715, 4.651, 7.562], [7.37, 1.017, 4.802], [5.586, 3.273, 9.105], [6.352, 10.162, 1.167], [1.118, 9.146, 10.471], [5.164, 0.181, 9.418], [1.706, 3.73, 9.71], [4.584, 8.443, 1.94], [0.709, 9.003, 3.185], [5.637, 8.581, 10.424], [6.162, 6.285, 0.625], [9.515, 4.127, 0.071], [7.308, 5.354, 9.313], [6.175, 7.086, 7.564], [2.882, 8.295, 4.746], [3.153, 1.818, 7.836], [0.582, 7.904, 6.895], [8.301, 1.142, 7.818], [1.284, 1.263, 1.375], [7.884, 10.966, 10.108], [7.012, 7.618, 3.028], [10.523, 9.918, 5.71], [8.561, 10.314, 2.9], [1.825, 5.251, 2.775], [2.657, 10.973, 3.571], [4.501, 1.199, 0.918], [2.824, 10.339, 1.06], [10.63, 0.295, 3.667], [4.459, 3.969, 0.498], [7.998, 9.435, 7.332], [5.377, 9.529, 7.502], [3.789, 0.059, 5.928], [9.855, 7.628, 3.084]], "Sr": [[3.826, 6.03, 1.509], [9.672, 6.793, 10.377], [8.797, 2.313, 9.823], [0.735, 3.672, 1.147], [1.22, 0.661, 5.505]], "Ta": [[2.019, 7.003, 5.777], [9.877, 8.588, 7.046], [10.106, 9.567, 3.861], [8.525, 3.846, 1.639], [6.466, 8.023, 1.295], [8.355, 10.515, 0.801], [5.392, 0.429, 5.006], [8.459, 6.596, 4.017], [2.986, 4.008, 4.208], [0.643, 6.826, 2.61], [3.004, 1.0, 2.124], [1.433, 8.606, 8.742], [1.446, 2.068, 8.872], [5.753, 4.637, 10.349]], "Zr": [[6.92, 10.888, 8.348], [7.666, 5.475, 7.314], [4.773, 7.713, 8.834], [4.659, 10.33, 11.105]]}}, "structure_relaxed_by_dft": {"cubic_cell_side_angstrom": 11.062, "positions_angstrom": {"Hf": [[2.851, 9.011, 2.888], [8.857, 1.376, 3.366], [3.611, 10.831, 7.933], [7.901, 2.315, 6.302], [10.749, 3.977, 5.973], [2.263, 5.37, 8.608], [4.706, 3.059, 7.173], [0.833, 10.944, 0.021], [5.373, 2.913, 1.979], [6.639, 8.42, 6.014]], "O": [[1.0, 6.756, 9.377], [8.476, 1.311, 1.236], [10.883, 6.013, 1.211], [6.975, 6.477, 5.36], [3.188, 5.582, 5.175], [8.629, 8.346, 5.092], [2.882, 7.28, 7.658], [10.412, 9.146, 8.683], [3.361, 9.169, 9.304], [9.911, 3.017, 2.563], [5.891, 1.179, 6.834], [2.062, 7.603, 1.688], [1.735, 10.181, 7.563], [0.441, 2.392, 7.301], [1.262, 3.361, 4.799], [11.049, 1.399, 9.942], [4.207, 5.924, 9.744], [8.295, 5.45, 2.419], [9.296, 5.291, 5.104], [10.172, 10.249, 0.739], [9.127, 6.873, 7.542], [7.238, 2.855, 2.87], [6.54, 3.824, 6.479], [2.358, 0.544, 9.746], [6.86, 3.485, 0.438], [4.906, 1.226, 3.282], [4.704, 4.412, 3.124], [5.81, 9.757, 4.746], [9.061, 3.827, 7.33], [1.05, 5.218, 6.982], [9.545, 2.404, 5.127], [4.017, 2.787, 5.251], [2.918, 2.817, 2.527], [8.174, 8.436, 0.56], [0.589, 6.461, 4.609], [3.723, 4.643, 7.519], [7.315, 1.047, 4.767], [5.572, 3.19, 9.041], [6.324, 10.122, 1.145], [1.117, 9.094, 10.461], [5.13, 0.177, 9.363], [1.701, 3.718, 9.698], [4.559, 8.41, 1.904], [0.713, 8.94, 3.211], [5.617, 8.538, 10.356], [6.155, 6.244, 0.578], [9.496, 4.117, 0.042], [7.279, 5.28, 9.206], [6.196, 7.062, 7.532], [2.85, 8.19, 4.744], [3.13, 1.816, 7.79], [0.567, 7.896, 6.854], [8.299, 1.09, 7.753], [1.266, 1.266, 1.411], [7.87, 10.939, 10.055], [6.962, 7.592, 3.01], [10.425, 9.904, 5.692], [8.48, 10.293, 2.902], [1.861, 5.215, 2.776], [2.659, 10.912, 3.592], [4.477, 1.178, 0.872], [2.787, 10.278, 1.087], [10.588, 0.301, 3.637], [4.424, 3.938, 0.456], [7.926, 9.381, 7.295], [5.312, 9.464, 7.456], [3.752, 0.069, 5.909], [9.796, 7.586, 3.091]], "Sr": [[3.798, 6.008, 1.432], [9.597, 6.696, 10.318], [8.773, 2.34, 9.71], [0.761, 3.652, 1.145], [1.188, 0.69, 5.489]], "Ta": [[1.963, 6.9, 5.794], [9.801, 8.58, 7.04], [10.032, 9.528, 3.844], [8.496, 3.8, 1.606], [6.431, 7.989, 1.256], [8.31, 10.487, 0.8], [5.336, 0.483, 4.973], [8.369, 6.564, 3.981], [3.012, 4.0, 4.161], [0.641, 6.791, 2.627], [3.008, 0.981, 2.129], [1.416, 8.578, 8.721], [1.448, 2.055, 8.852], [5.743, 4.592, 10.25]], "Zr": [[6.882, 10.839, 8.305], [7.665, 5.455, 7.177], [4.763, 7.684, 8.758], [4.597, 10.281, 11.044]]}}, "run_times": ["melt and quench on the learned potential PET-MAD-S 1.6 (with VASP's single points, to correct its pressure), 6 runs (101 to 104 atoms): 3,739 to 4,314 s each on 4 vCPUs (Intel Xeon).", "r²SCAN+rVV10 relaxation in VASP, 6 runs (101 to 104 atoms): 425 to 2,055 s each on 16 vCPUs (AMD EPYC, Intel Xeon).", "r²SCAN response to a field in VASP, 4 runs (101 to 104 atoms): 1,502 to 2,838 s each on 16 vCPUs (AMD EPYC, Intel Xeon).", "r²SCAN+rVV10 force constants in VASP, 4 runs (101 to 104 atoms): 664 to 1,543 s each on 16 vCPUs (AMD EPYC).", "r²SCAN+rVV10 elastic constants in VASP, 6 runs (101 to 104 atoms): 869 to 2,617 s each on 16 vCPUs (AMD EPYC, Intel Xeon).", "HSE06 levels in VASP, 4 runs (101 to 104 atoms): 237 to 562 s each on 16 vCPUs (AMD EPYC, Intel Xeon).", "r²SCAN optical spectrum in VASP, 4 runs (101 to 104 atoms): 622 to 1,370 s each on 16 vCPUs (AMD EPYC, Intel Xeon)."]}